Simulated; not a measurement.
{"formula": "Ta4V9", "space_group": "R-3m", "property": "relaxed structure and formation energy", "method": {"name": "r²SCAN", "program": "dft", "known_error": "On magnetic metals in our tests, it missed measured formation enthalpies by 0.08 eV per atom and volumes by 2% on average. Its competing phases and elements may have used any of our builds. Put on one zero, their energies agreed within 0.13 meV per atom in nine of ten, but about one magnetic run in fifty ended in another state."}, "notes": ["A learned potential took the relaxation's first steps, and DFT finished it. No distortion of lower symmetry was looked for, except any that an order of spins or orbitals brings, so the crystal may be unstable against one.", "The values with spin–orbit coupling rest on a further run, with no atom moved and the spins started along c. All the others leave it out.", "The hull is built from a list of measured and predicted phases of these elements, in the same method. Most of those were relaxed by a learned potential and then loosely by DFT, which in a few left the potential's cell as it was.", "In our tests the cohesive energies of 22 transition metals missed by 0.4 eV per atom on average, and a compound carries its elements' errors in proportion.", "The states at the Fermi level are averaged over about 0.1 eV.", "A label such as Ta1 counts that element's sites, in the structure's order.", "The formation energy is relative to bcc Ta and bcc V.", "Our list of phases has no other structure of this formula, so none was compared.", "r²SCAN can give a metal moments that are too large, or that the real one lacks, and can choose the wrong order."], "caution": "Some of these results are doubtful; see the notes after them.", "structure": {"cell": {"a": 4.956, "c": 27.404}, "sites": [["Ta", "6c", 0, 0, 0.1673], ["Ta", "6c", 0, 0, 0.3522], ["V", "3a", 0, 0, 0], ["V", "6c", 0, 0, 0.4567], ["V", "18h", 0.1657, 0.8343, 0.7424]], "relaxed_in": "r²SCAN", "before_relaxation": {"source": "a calculated one from the Open Quantum Materials Database", "space_group": "R-3m", "cell": {"a": 4.966, "c": 27.257}, "sites": [["Ta", "6c", 0, 0, 0.1673], ["Ta", "6c", 0, 0, 0.3523], ["V", "3a", 0, 0, 0], ["V", "6c", 0, 0, 0.4573], ["V", "18h", 0.1655, 0.8345, 0.7424]]}}, "values": {"formation_energy_eV_per_atom": -0.056, "energy_above_hull_meV_per_atom": 69, "cohesive_energy_eV_per_atom": 5.74, "band_gap_eV": 0.0, "states_at_fermi_level_per_eV_per_atom": 0.97, "unenhanced_sommerfeld_coefficient_mJ_per_K2_per_mol_of_atoms": 2.28, "density_g_per_cm3": 10.1, "volume_Å3_per_atom": 14.95, "magnetic_order": "ferromagnetic", "kind_of_order_is_decided_in_this_method": false, "net_moment_μB_per_formula_unit": 1.0, "formation_energy_with_spin_orbit_eV_per_atom": -0.06, "band_gap_with_spin_orbit_eV": 0.0, "states_at_fermi_level_with_spin_orbit_per_eV_per_atom": 0.99, "dimensions_of_bonding": 3, "is_polar": false, "nearest_neighbours_Å": {"V–V": 2.37, "Ta–V": 2.85}, "neighbours": {"Ta1": "12 V at 2.85 to 3.10 Å and 3 Ta at 2.86 Å", "Ta2": "13 V at 2.86 to 2.96 Å and 3 Ta at 3.04 Å", "V1": "6 V at 2.53 Å and 6 Ta at 2.91 Å [icosahedron]", "V2": "7 V (1 at 2.37 and 6 at 2.80 Å) and 7 Ta (1 at 2.86, 3 at 3.09 and 3 at 3.10 Å)", "V3": "7 V at 2.46 to 2.80 Å and 5 Ta at 2.85 to 2.96 Å [icosahedron]"}, "lowest_mixture_of_other_formulas": [{"formula": "TaV2", "space_group": "P6_3/mmc", "share_of_atoms": 0.923, "formation_energy_eV_per_atom": -0.136, "structure_is_by_analogy": true}, {"formula": "V", "share_of_atoms": 0.077}], "energy_above_that_mixture_meV_per_atom": 69}, "notes_on_the_results": {"notes": ["The TaV₂ in the mixture lies 15 meV per atom below a measured form, which is in space group Fd-3m (COD 1527465).", "The relaxed crystal is itself among the listed phases, one from OQMD.", "The magnetic order is undecided, since the lowest states are too close to rank with confidence."]}, "run_times": {"relaxation_and_ground_state": ["The learned potential PET-OMat, first guess at the structure, which DFT may not use (13 atoms): 14 s on 4 vCPUs (AMD EPYC).", "r²SCAN single point, 9 runs (13 atoms): from 11 s (196 k-points, light settings) to 42 s (196 k-points, spin-polarised, light settings) on 4 vCPUs (AMD EPYC), summing to 3.8 min.", "r²SCAN single point, 7 runs (spin-polarised): from 15 s (13 atoms, 500 k-points) to 36 s (26 atoms, 256 k-points) on 16 vCPUs (AMD EPYC), summing to 2.7 min.", "r²SCAN relaxation (13 atoms, 242 k-points, spin-polarised, 6 steps): 22 s on 16 vCPUs (AMD EPYC).", "r²SCAN single point, 2 runs (26 atoms, 128 k-points, spin-polarised, light settings): 2.2 to 3.0 min each on 16 vCPUs (AMD EPYC).", "r²SCAN single point with band energies (13 atoms, 512 k-points, bands at 150 k-points, spin-polarised): 30 s on 16 vCPUs (AMD EPYC).", "r²SCAN single point with density of states (13 atoms, 108 k-points, 864-point k-mesh for the density of states, spin-polarised): 16 s on 16 vCPUs (AMD EPYC).", "r²SCAN+SOC single point with density of states (13 atoms, 108 k-points, 864-point k-mesh for the density of states): 43 s on 16 vCPUs (AMD EPYC).", "Together these used 2.9 vCPU-hours."]}}